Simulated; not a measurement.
{"material": "amorphous SiO₂/largely crystalline HfO₂ with an oxide layer of 75% Y and 25% Nb", "family": "dipole layers between amorphous silica and largely crystalline hafnia", "design": {"dopant": "Nb", "codopant": "Y", "share": 75}, "added_cations_1e14_per_cm2": {"Nb": 1.81, "Y": 5.44}, "method": "Learned potentials made this structure. NEP89 quenched the two films, and PET-MAD relaxed them, and then, with every mass set to 25 u, melted the middle of the stack at 5000 K, held it at 3200 K for 4.5 ps, cooled it to 1400 K in 9 ps and then to 100 K, and relaxed it. r²SCAN at 500 eV (PAW, Γ point, dipole correction) then relaxed it for up to 12 steps, towards 0.12 eV/Å. Atoms tagged 0 stayed where the potentials put them, and those tagged 2 moved as one body. The undoped stacks' and crystalline oxides' values were calculated beforehand in the DFT code, with the same PAW files. A threshold shift is the vacuum step of a blank, which is the same stack with a layer of HfO₂, less this stack's.", "check_against_measurements": "This method missed its check: for six elements, differences between mean shifts were 0.32 V off, where 0.25 was allowed and predicting no change gives 0.44. That supports a large change's direction, and not its size. The other quantities are unchecked. No measured shift was compared for Nb. Measured with Y alone, in other stacks: −0.14 V for 0.1 nm of its oxide, and −0.22 V for 0.7 nm (Zheng et al., IEEE Transactions on Electron Devices, 2022).", "limits": "There is no silicon channel, gate metal or fixed charge, and the layer was put at the interface by hand. The potentials have no explicit long-range electrostatics. PET-MAD's energies favour large dipoles more than r²SCAN's do, so it probably exaggerates differences between layers. The slab's free faces can set its gap. The melt's height is fixed by an assumed volume for each oxide, which the added thickness mostly repeats.", "note": "This is one small glass. Its step scatters from glass to glass by 0.6 to 1.2 V, depending on the layer, so only the mean of many is a prediction. A state's shares are as the DFT code divides it among the atoms, and another division would give other shares.", "zero_of_the_shifts": "The blank only adds HfO₂ to HfO₂, which should shift nothing, yet its vacuum step lies 0.26 ± 0.05 V from that of the stack with no layer, for an unknown cause. So the zero of these shifts is unsure by about that much, and those from the blank were mostly more negative than the measured ones.", "threshold_shift_of_all_cells_V": {"mean": -0.374, "standard_error": 0.071, "cells": 128, "mean_from_the_stack_with_no_layer": -0.109}, "r2SCAN": {"vacuum_step_hafnia_less_silica_eV": -0.973, "slab_gap_eV": 3.259, "highest_filled_state_shares": {"O": 0.95, "Si": 0.0, "Hf": 0.05, "Y": 0.0, "Nb": 0.0}, "lowest_empty_state_shares": {"O": 0.33, "Si": 0.01, "Hf": 0.03, "Y": 0.01, "Nb": 0.61}, "threshold_shift_V": -0.489, "largest_force_left_eV_per_angstrom": 0.079, "dopants": {"Nb": {"effective_coordination_number": 5.14, "oxygen_bond_angstrom": 1.954, "share_of_its_oxygens_on_Si": 0.17, "share_of_its_oxygens_on_Hf": 0.67}, "Y": {"effective_coordination_number": 5.44, "oxygen_bond_angstrom": 2.259, "share_of_its_oxygens_on_Si": 0.38, "share_of_its_oxygens_on_Hf": 0.65}}, "Si_O_Si_bridges": 43, "oxygens_on_one_Si": 10, "O_O_bonds": 0}, "structure_from_the_learned_potentials": {"cell_angstrom": [10.5, 10.5, 30.0], "elements": "O Si O O O O O O O O O O O Si Si Si O O Si Si O O O O Si Si O Si Si O Si O Si O O O O Si O Si Si O O O Si O O O O O Si O O O O O O O Si O Si O Si O O Si Si Si Si O O O Hf O O Hf Hf O O O O O O O O O O O O Hf O O O Hf O Hf O O O O O O Hf O Hf O O Hf Hf Hf O O Hf O O O Hf Hf O O O O Hf O Hf Hf O Hf O Hf O Hf O O Hf Hf O O O Hf O O O Hf O O O Y O Nb O Y O Y O Y Nb O O O Y Y O O O O", "tags": "0110011100010000110011011111000110010011100000101001011000011110001100111112112222211121222111121121222111221121222211221121212211222112221112121111111111111111111111", "positions_angstrom": [[9.02, 7.674, 6.373], [9.98, 7.413, 11.548], [0.612, 7.408, 10.458], [6.569, 7.898, 8.983], [5.704, 0.952, 8.025], [1.038, 10.22, 15.323], [5.438, 0.644, 11.928], [2.212, 1.482, 10.474], [7.184, 9.766, 6.435], [5.627, 4.313, 5.807], [6.888, 3.154, 7.692], [3.123, 7.156, 11.096], [9.786, 10.264, 6.333], [10.114, 6.482, 6.711], [3.222, 9.884, 6.653], [6.782, 3.162, 6.064], [10.054, 8.476, 12.696], [0.584, 4.819, 15.762], [4.653, 4.762, 7.073], [9.652, 3.538, 6.348], [5.179, 8.56, 11.612], [2.075, 9.452, 10.095], [3.261, 10.345, 8.205], [5.568, 2.578, 10.094], [4.659, 7.044, 11.59], [2.087, 7.835, 10.051], [1.601, 1.426, 13.292], [7.788, 2.887, 13.353], [9.175, 4.836, 8.97], [6.327, 1.685, 5.573], [5.993, 0.391, 6.501], [7.359, 9.767, 10.79], [1.226, 1.278, 14.926], [0.166, 2.249, 6.206], [3.303, 5.57, 6.648], [7.485, 3.588, 14.79], [5.41, 5.811, 8.039], [2.508, 6.942, 7.065], [10.247, 1.797, 15.508], [5.3, 2.23, 11.668], [7.849, 8.646, 9.718], [2.224, 7.022, 8.658], [3.272, 8.268, 6.573], [9.987, 6.098, 8.303], [8.67, 9.215, 6.864], [1.891, 0.118, 6.032], [8.606, 7.522, 10.674], [4.352, 3.371, 7.909], [6.414, 3.074, 12.477], [10.084, 5.055, 5.901], [0.534, 0.724, 6.735], [9.845, 4.336, 10.316], [1.067, 7.062, 6.354], [1.209, 3.541, 11.936], [5.555, 6.113, 10.618], [8.748, 9.251, 8.485], [8.274, 3.358, 5.492], [9.363, 3.619, 7.931], [5.638, 2.512, 8.498], [3.772, 2.643, 12.144], [6.224, 9.724, 12.011], [4.779, 6.259, 12.988], [10.271, 4.28, 11.836], [4.597, 10.316, 5.933], [0.81, 0.624, 8.365], [6.348, 6.304, 9.239], [2.202, 2.22, 11.969], [4.075, 6.348, 14.433], [2.168, 0.381, 9.255], [7.698, 5.417, 9.234], [6.848, 9.388, 13.451], [9.28, 6.544, 14.617], [0.08, 7.496, 19.305], [8.722, 6.515, 19.693], [6.083, 4.124, 18.54], [2.037, 0.797, 24.075], [1.844, 10.13, 20.184], [5.549, 1.441, 18.737], [3.786, 7.196, 24.507], [3.786, 10.003, 24.448], [7.284, 10.005, 24.456], [7.287, 1.946, 24.506], [3.786, 4.753, 24.453], [7.295, 9.029, 20.887], [7.299, 3.745, 20.737], [0.628, 5.612, 19.66], [9.026, 4.8, 22.499], [9.051, 9.038, 18.878], [9.035, 7.521, 22.692], [9.035, 0.799, 24.078], [5.534, 10.048, 22.494], [3.877, 3.447, 20.866], [0.197, 8.758, 20.871], [5.378, 0.017, 20.344], [7.94, 5.35, 16.685], [2.036, 6.048, 24.08], [3.966, 7.596, 17.406], [5.812, 6.652, 19.974], [9.025, 10.049, 22.494], [1.262, 7.639, 14.984], [7.284, 4.756, 24.461], [5.535, 4.8, 22.499], [5.537, 0.798, 24.079], [4.821, 5.362, 15.535], [5.38, 4.717, 20.318], [3.817, 8.961, 20.865], [3.786, 1.944, 24.506], [0.287, 3.384, 22.98], [6.234, 4.112, 16.422], [2.092, 4.165, 20.099], [2.034, 4.795, 22.497], [3.946, 10.351, 16.699], [3.788, 8.634, 22.977], [2.037, 2.269, 22.688], [5.536, 7.521, 22.694], [2.033, 10.044, 22.492], [3.983, 7.575, 19.349], [9.274, 4.642, 20.318], [0.284, 10.003, 24.445], [0.287, 7.196, 24.506], [3.484, 0.78, 19.817], [8.743, 1.079, 18.617], [0.287, 8.633, 22.976], [0.284, 0.775, 20.47], [7.286, 3.389, 22.983], [9.0, 10.448, 20.421], [7.288, 7.197, 24.508], [3.787, 3.385, 22.979], [0.318, 3.476, 20.896], [8.764, 7.24, 16.376], [0.288, 1.944, 24.505], [9.035, 6.05, 24.083], [5.538, 2.271, 22.694], [5.548, 9.128, 18.906], [7.248, 7.876, 19.265], [5.537, 6.049, 24.084], [9.036, 2.273, 22.692], [0.285, 4.754, 24.451], [4.564, 2.934, 16.694], [3.56, 1.475, 17.778], [2.36, 3.276, 18.338], [2.036, 7.518, 22.69], [8.961, 3.641, 18.68], [7.286, 8.638, 22.98], [8.267, 1.38, 13.358], [10.455, 5.887, 12.331], [7.016, 7.722, 17.262], [9.27, 3.596, 16.423], [1.544, 0.075, 18.088], [0.615, 6.145, 14.383], [3.495, 5.657, 19.727], [2.239, 8.804, 16.645], [8.696, 9.239, 15.837], [9.961, 0.011, 17.142], [2.334, 2.076, 15.794], [2.803, 4.148, 16.194], [7.295, 2.37, 18.952], [4.05, 7.891, 14.893], [2.01, 8.236, 19.09], [9.093, 3.741, 12.765], [8.916, 9.929, 13.793], [5.426, 8.854, 16.287], [2.633, 5.532, 14.313], [7.36, 2.466, 17.023], [7.216, 1.073, 20.553], [0.02, 7.612, 17.293]]}, "structure_after_r2SCAN": {"cell_angstrom": [10.5, 10.5, 30.0], "elements": "O Si O O O O O O O O O O O Si Si Si O O Si Si O O O O Si Si O Si Si O Si O Si O O O O Si O Si Si O O O Si O O O O O Si O O O O O O O Si O Si O Si O O Si Si Si Si O O O Hf O O Hf Hf O O O O O O O O O O O O Hf O O O Hf O Hf O O O O O O Hf O Hf O O Hf Hf Hf O O Hf O O O Hf Hf O O O O Hf O Hf Hf O Hf O Hf O Hf O O Hf Hf O O O Hf O O O Hf O O O Y O Nb O Y O Y O Y Nb O O O Y Y O O O O", "tags": "0110011100010000110011011111000110010011100000101001011000011110001100111112112222211121222111121121222111221121222211221121212211222112221112121111111111111111111111", "positions_angstrom": [[9.02, 7.674, 6.373], [9.986, 7.477, 11.507], [0.581, 7.459, 10.379], [6.569, 7.898, 8.983], [5.704, 0.952, 8.025], [1.1, 10.376, 15.255], [5.463, 0.718, 11.948], [2.238, 1.517, 10.44], [7.184, 9.766, 6.435], [5.627, 4.313, 5.807], [6.888, 3.154, 7.692], [3.108, 7.194, 11.111], [9.786, 10.264, 6.333], [10.114, 6.482, 6.711], [3.222, 9.884, 6.653], [6.782, 3.162, 6.064], [10.125, 8.576, 12.614], [0.66, 4.986, 15.671], [4.653, 4.762, 7.073], [9.652, 3.538, 6.348], [5.171, 8.645, 11.521], [2.079, 9.47, 10.103], [3.261, 10.345, 8.205], [5.591, 2.597, 10.083], [4.666, 7.122, 11.555], [2.081, 7.852, 10.041], [1.626, 1.526, 13.217], [7.82, 2.989, 13.306], [9.175, 4.836, 8.97], [6.327, 1.685, 5.573], [5.993, 0.391, 6.501], [7.36, 9.822, 10.75], [1.276, 1.43, 14.85], [0.166, 2.249, 6.206], [3.303, 5.57, 6.648], [7.524, 3.727, 14.717], [5.41, 5.811, 8.039], [2.508, 6.942, 7.065], [10.306, 1.956, 15.419], [5.333, 2.299, 11.659], [7.835, 8.664, 9.71], [2.224, 7.022, 8.658], [3.272, 8.268, 6.573], [9.987, 6.098, 8.303], [8.67, 9.215, 6.864], [1.891, 0.118, 6.032], [8.58, 7.552, 10.685], [4.352, 3.371, 7.909], [6.451, 3.178, 12.422], [10.084, 5.055, 5.901], [0.534, 0.724, 6.735], [9.847, 4.335, 10.307], [1.067, 7.062, 6.354], [1.272, 3.64, 11.875], [5.533, 6.144, 10.604], [8.748, 9.251, 8.485], [8.274, 3.358, 5.492], [9.363, 3.619, 7.931], [5.638, 2.512, 8.498], [3.806, 2.726, 12.1], [6.226, 9.785, 11.969], [4.88, 6.411, 12.977], [10.319, 4.35, 11.812], [4.597, 10.316, 5.933], [0.81, 0.624, 8.365], [6.348, 6.304, 9.239], [2.243, 2.304, 11.905], [4.136, 6.533, 14.395], [2.168, 0.381, 9.255], [7.698, 5.417, 9.234], [6.871, 9.428, 13.398], [9.366, 6.718, 14.535], [0.201, 7.719, 19.196], [8.84, 6.742, 19.56], [6.165, 4.332, 18.445], [2.158, 1.054, 23.966], [1.959, 10.352, 20.066], [5.661, 1.666, 18.654], [3.907, 7.453, 24.398], [3.907, 10.26, 24.339], [7.406, 10.262, 24.346], [7.409, 2.204, 24.397], [3.907, 5.011, 24.344], [7.407, 9.272, 20.781], [7.415, 3.98, 20.631], [0.748, 5.843, 19.551], [9.147, 5.058, 22.39], [9.16, 9.267, 18.771], [9.156, 7.779, 22.582], [9.156, 1.057, 23.969], [5.656, 10.306, 22.385], [3.992, 3.685, 20.762], [0.313, 8.987, 20.76], [5.499, 0.24, 20.232], [8.017, 5.53, 16.576], [2.158, 6.305, 23.971], [4.105, 7.809, 17.314], [5.936, 6.884, 19.878], [9.146, 10.306, 22.384], [1.353, 7.812, 14.892], [7.405, 5.013, 24.352], [5.656, 5.057, 22.389], [5.658, 1.056, 23.97], [4.868, 5.567, 15.512], [5.491, 4.958, 20.217], [3.945, 9.201, 20.753], [3.907, 2.201, 24.396], [0.408, 3.642, 22.87], [6.3, 4.294, 16.346], [2.213, 4.397, 19.99], [2.155, 5.053, 22.388], [4.059, 10.538, 16.613], [3.909, 8.891, 22.868], [2.158, 2.527, 22.579], [5.657, 7.778, 22.585], [2.155, 10.302, 22.383], [4.107, 7.802, 19.244], [9.395, 4.879, 20.204], [0.405, 10.261, 24.336], [0.408, 7.453, 24.396], [3.592, 1.005, 19.702], [8.863, 1.31, 18.518], [0.408, 8.89, 22.866], [0.406, 0.999, 20.366], [7.407, 3.647, 22.873], [9.125, 10.679, 20.314], [7.409, 7.455, 24.399], [3.908, 3.642, 22.87], [0.44, 3.722, 20.788], [8.849, 7.407, 16.294], [0.409, 2.202, 24.395], [9.156, 6.307, 23.974], [5.66, 2.529, 22.584], [5.679, 9.364, 18.791], [7.361, 8.11, 19.164], [5.658, 6.306, 23.974], [9.157, 2.53, 22.582], [0.406, 5.011, 24.342], [4.647, 3.11, 16.574], [3.664, 1.668, 17.673], [2.478, 3.498, 18.232], [2.157, 7.776, 22.581], [9.066, 3.869, 18.578], [7.407, 8.896, 22.87], [8.25, 1.467, 13.301], [10.477, 5.966, 12.27], [7.104, 7.908, 17.168], [9.337, 3.764, 16.32], [1.631, 0.266, 17.984], [0.701, 6.32, 14.298], [3.613, 5.893, 19.636], [2.357, 8.995, 16.541], [8.748, 9.403, 15.736], [10.045, 0.174, 17.042], [2.399, 2.233, 15.695], [2.869, 4.306, 16.099], [7.408, 2.59, 18.878], [4.09, 8.085, 14.816], [2.134, 8.446, 18.978], [9.168, 3.802, 12.762], [8.949, 10.03, 13.695], [5.547, 9.056, 16.151], [2.704, 5.713, 14.235], [7.442, 2.669, 16.946], [7.34, 1.313, 20.463], [0.106, 7.819, 17.191]]}, "run_times": ["melt and quench of 2 cells with the learned potential PET-MAD, 64 runs (166 atoms): 2,129 to 5,341 s each on 4 vCPUs (AMD EPYC, Intel Xeon).", "r²SCAN relaxation, 128 runs (166 atoms): 112 to 781 s each on 16 vCPUs (AMD EPYC, Intel Xeon).", "HSE06 single point, 4 runs (166 atoms): 390 to 720 s each on 16 vCPUs (AMD EPYC, Intel Xeon)."]}